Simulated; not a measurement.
{"formula": "Pb2MnO2Cl2", "space_group": "C2/m", "property": "refractive index and optical absorption", "method": {"name": "r²SCAN+U+rVV10 by independent particles, moved to HSE06's gap, without excitons, local fields, phonons or spin–orbit coupling", "program": "dft", "known_error": "We have no test on magnets, and in our tests on 54 other crystals with direct gaps over 1.2 eV, it missed the refractive index measured below the gap by 3% on average."}, "notes": ["In a magnet one shift for all transitions is crude, and those within an ion's own shell, which colour many such crystals, are missing. Local fields would lower the index and the absorption most for light polarised perpendicular to its layers. In our tests on four layered semiconductors, that index less the one within the layers was 0.2 to 0.6 too high, so a large birefringence may be half the real one, and a small one many times too small or of the wrong sign. If p, d or f levels of Pb form a band edge, spin–orbit coupling mixes them, which can brighten a weak or forbidden transition, though not one that parity forbids, and can shrink the spread between polarisations.", "Spin–orbit coupling, which is left out, narrows the band gap by an estimated 0.17 eV, and may move the onsets by as much.", "The onsets share the error of HSE06's gap. In our tests on 44 magnetic insulators of 3d metals, HSE06 missed the measured gap, mostly an edge of absorption, by 0.7 eV on average, and was usually too wide.", "The remaining notes are on the crystal's structure and ground state.", "In our tests on oxides, the gap in r²SCAN with a U missed measured ones by 0.5 eV on average, and was about as often too wide as too narrow.", "With spin–orbit coupling a gap in r²SCAN+U+rVV10 is usually too narrow, so it needn't be nearer the real one than the gap without.", "r²SCAN+U+rVV10 can choose the wrong magnetic order, or give one to a crystal that really has none."], "structure": {"cell": {"a": 11.984, "b": 3.754, "c": 7.594, "beta": 123.05}, "sites": [["Pb", "4i", 0.1847, 0, 0.7578], ["Mn", "2a", 0, 0, 0], ["O", "4i", 0.1876, 0, 0.0649], ["Cl", "4i", 0.4338, 0, 0.712]], "relaxed_in": "r²SCAN+U+rVV10 (U = 1.7 eV on Mn)", "starting_structure": "a calculated one from the Open Quantum Materials Database"}, "values": {"refractive_index_at_long_wavelengths": 2.14, "electronic_permittivity": 4.59, "refractive_index_at_589_nm": 2.22, "refractive_index_at_589_nm_by_polarisation": {"nearly perpendicular to the ab plane": 2.19, "at 3° from a": 2.23, "along b": 2.25}, "birefringence_at_long_wavelengths": 0.053, "birefringence_at_589_nm": 0.06, "abbe_number": 18, "onset_of_direct_absorption_at_1_per_μm_eV": 3.13, "onset_above_band_gap_eV": 0.28, "onset_of_direct_absorption_at_10_per_μm_eV": 4.26, "direct_absorption_at_589_nm_per_μm": 0, "efficiency_of_an_ideal_solar_cell_0.5_μm_thick_by_direct_absorption_percent": 3.0}, "ground_state": {"method": "r²SCAN+U+rVV10", "program": "dft", "energy_above_hull_meV_per_atom": 0, "magnetic_order": "antiferromagnetic"}, "notes_on_the_results": {"notes": ["Every transition is moved up by 0.68 eV, which makes the least direct gap 3.00 eV, as in HSE06. The band gap in HSE06 is 2.85 eV, and without phonons nothing is absorbed between the two.", "The transition across r²SCAN+U+rVV10's least direct gap is weak: its Kane energy 2|p|²/m is 0.09 eV, as a mean over polarisations. The first transition at that point whose mean Kane energy is 1 eV or more lies 1.42 eV higher.", "Some polarisation reaches 1 per μm at 3.06 eV, and at 3.56 eV all of them do, a spread of 0.50 eV. The first polarisation lies at 10° from a and the last at 61° from c, 59° apart. In between, the strongest absorption falls back to 1.9 per μm, at 3.50 eV.", "Up to 10 eV, the mean ε₂, smoothed by 0.1 eV, has a peak of 6.5 at 6.3 eV.", "Sunlight (AM1.5G) offers 2.7 mA/cm² above the band gap of 2.85 eV, of which a film 500 nm thick on a mirror, with no reflection at its front, absorbs 1.3 by direct transitions. With only the radiative loss of a perfect absorber with that gap, a film's efficiency would be 3.0%."]}, "run_times": {"this_property": ["HSE06 single point with band energies (14 atoms, 36 k-points, bands at 8 k-points, spin-polarised): 48 s on 16 vCPUs (Intel Xeon).", "r²SCAN+U+rVV10 single point with independent-particle optics (14 atoms, 144 k-points, 134 bands, k·p interpolation between the k-points, spin-polarised): 2.9 min on 16 vCPUs (Intel Xeon).", "r²SCAN+U+rVV10 single point with independent-particle optics (14 atoms, 144 k-points, 1 k-point for the optics, 33 empty bands, spin-polarised): 59 s on 16 vCPUs (Intel Xeon).", "Together these used 75 vCPU-minutes."]}}